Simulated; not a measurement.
{"series": "A radical breaks one of a surface atom's bonds (the etchant: F; the surface: Si(100)-(2×1), with one F on each dimer atom; the site: 1; the atom's end groups: F; the atom's bonds to the solid: 3; the atom that the radical attacks: the reacting one; the atom's replaced neighbours: 3 Ge; the kind of bond: one to the solid)", "what_changes": "the bond", "about": "These values are gathered from the members' own records, and the series may have further members that aren't given here. A pair of members is compared in the methods that have both. The methods disagree on it if two put it in opposite orders, each by more than any stated margin, and it's otherwise too close to tell if one is within that margin. Signs are counted likewise. A percentage is null where the mean size is within the margin. Agreement between methods doesn't show that they're right.", "quantities": [{"quantity": "the reaction energy, in eV", "methods_and_checks": ["Plane-wave PAW DFT on slabs in the DFT code, with no zero-point terms. A learned potential proposed the structures, r²SCAN+rVV10 converged them, and any other method is a single point on those. For five abstractions of H from silanes and germane by H or Br atoms in the gas, whose measured activation energies are 0.03 to 0.22 eV, r²SCAN+rVV10 and HSE06-D3(BJ) gave no barrier, and CCSD(T) on r²SCAN+rVV10's paths was 67% too low, so all missed our mark. The highest step of one atom's removal didn't predict the measured activation energies of eight whole etches of Si and SiO₂, and missed our mark. Three of those, all by halogens or their atoms, had a stage for which no path to a stable product was found, and the other five were off by 0.8 eV on average (about 80%). RPBE has no dispersion term, so can put a state that dispersion binds, as it does a large adsorbed molecule, far too high. The methods' agreement is therefore also counted without it. A value “on a cluster” is a hybrid's on the slab, corrected to the named method on a cluster that is cut from it, and so isn't independent of that hybrid's."], "members": [{"member": "to *Ge (a back bond)", "note": "Its own record lists a doubt.", "r²SCAN+rVV10": -3.92, "HSE06-D3(BJ)": -3.63, "rev-vdW-DF2": -4.08, "RPBE": -3.57, "ωB97M-V on a cluster": -3.81}, {"member": "to *GeF (a dimer bond)", "note": "Its own record lists a doubt.", "r²SCAN+rVV10": -4.44, "HSE06-D3(BJ)": -4.14, "rev-vdW-DF2": -4.54, "RPBE": -3.85, "ωB97M-V on a cluster": -4.36}], "agreement": {"margin": 0.03, "all methods but RPBE and ωB97M-V on a cluster": {"on_each_member's_sign": {"agree": 2, "disagree": 0}, "on_each_pair's_order": {"agree": 1, "disagree": 0}}, "all methods": {"on_each_member's_sign": {"agree": 2, "disagree": 0}, "on_each_pair's_order": {"agree": 1, "disagree": 0}}, "HSE06-D3(BJ) against r²SCAN+rVV10": {"on_each_member's_sign": {"agree": 2, "disagree": 0}, "on_each_pair's_order": {"agree": 1, "disagree": 0}, "mean_difference": 0.295, "mean_absolute_difference_as_percent_of_the_mean_size": 7.1, "mean_absolute_difference_in_changes_between_members_as_percent_of_their_mean_size": 1.9}, "rev-vdW-DF2 against r²SCAN+rVV10": {"on_each_member's_sign": {"agree": 2, "disagree": 0}, "on_each_pair's_order": {"agree": 1, "disagree": 0}, "mean_difference": -0.13, "mean_absolute_difference_as_percent_of_the_mean_size": 3.1, "mean_absolute_difference_in_changes_between_members_as_percent_of_their_mean_size": 11.5}, "RPBE against r²SCAN+rVV10": {"on_each_member's_sign": {"agree": 2, "disagree": 0}, "on_each_pair's_order": {"agree": 1, "disagree": 0}, "mean_difference": 0.47, "mean_absolute_difference_as_percent_of_the_mean_size": 11.2, "mean_absolute_difference_in_changes_between_members_as_percent_of_their_mean_size": 46.2}, "ωB97M-V on a cluster against r²SCAN+rVV10": {"on_each_member's_sign": {"agree": 2, "disagree": 0}, "on_each_pair's_order": {"agree": 1, "disagree": 0}, "mean_difference": 0.095, "mean_absolute_difference_as_percent_of_the_mean_size": 2.3, "mean_absolute_difference_in_changes_between_members_as_percent_of_their_mean_size": 5.8}}}]}